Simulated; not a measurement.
{"material": "amorphous SiO₂/largely crystalline HfO₂ with an oxide layer of 75% Ti and 25% Nb", "family": "dipole layers between amorphous silica and largely crystalline hafnia", "design": {"dopant": "Ti", "codopant": "Nb", "share": 25}, "added_cations_1e14_per_cm2": {"Nb": 1.81, "Ti": 5.44}, "method": "Learned potentials made this structure. NEP89 quenched the two films, and PET-MAD relaxed them, and then, with every mass set to 25 u, melted the middle of the stack at 5000 K, held it at 3200 K for 4.5 ps, cooled it to 1400 K in 9 ps and then to 100 K, and relaxed it. r²SCAN at 500 eV (PAW, Γ point, dipole correction) then relaxed it for up to 12 steps, towards 0.12 eV/Å. Atoms tagged 0 stayed where the potentials put them, and those tagged 2 moved as one body. The undoped stacks' and crystalline oxides' values were calculated beforehand in the DFT code, with the same PAW files. A threshold shift is the vacuum step of a blank, which is the same stack with a layer of HfO₂, less this stack's.", "check_against_measurements": "This method missed its check: for six elements, differences between mean shifts were 0.32 V off, where 0.25 was allowed and predicting no change gives 0.44. That supports a large change's direction, and not its size. The other quantities are unchecked. No measured shift was compared for Nb. Measured with Ti alone, in other stacks: about +0.25 V for 1 nm of its oxide (Maeng et al., Applied Physics Letters 96, 082905, 2010).", "limits": "There is no silicon channel, gate metal or fixed charge, and the layer was put at the interface by hand. The potentials have no explicit long-range electrostatics. PET-MAD's energies favour large dipoles more than r²SCAN's do, so it probably exaggerates differences between layers. The slab's free faces can set its gap. The melt's height is fixed by an assumed volume for each oxide, which the added thickness mostly repeats.", "note": "This is one small glass. Its step scatters from glass to glass by 0.6 to 1.2 V, depending on the layer, so only the mean of many is a prediction. A state's shares are as the DFT code divides it among the atoms, and another division would give other shares.", "zero_of_the_shifts": "The blank only adds HfO₂ to HfO₂, which should shift nothing, yet its vacuum step lies 0.26 ± 0.05 V from that of the stack with no layer, for an unknown cause. So the zero of these shifts is unsure by about that much, and those from the blank were mostly more negative than the measured ones. This layer's mean shift is negative from the blank and positive from the stack with no layer, so the calculation doesn't show which way it moves a threshold.", "threshold_shift_of_all_cells_V": {"mean": -0.107, "standard_error": 0.066, "cells": 125, "mean_from_the_stack_with_no_layer": 0.155}, "r2SCAN": {"vacuum_step_hafnia_less_silica_eV": -1.837, "slab_gap_eV": 3.619, "highest_filled_state_shares": {"O": 0.96, "Si": 0.0, "Hf": 0.04, "Nb": 0.0, "Ti": 0.0}, "lowest_empty_state_shares": {"O": 0.2, "Si": 0.01, "Hf": 0.01, "Nb": 0.02, "Ti": 0.77}, "threshold_shift_V": 0.135, "largest_force_left_eV_per_angstrom": 0.11, "dopants": {"Nb": {"effective_coordination_number": 4.91, "oxygen_bond_angstrom": 1.943, "share_of_its_oxygens_on_Si": 0.18, "share_of_its_oxygens_on_Hf": 0.73}, "Ti": {"effective_coordination_number": 4.39, "oxygen_bond_angstrom": 1.848, "share_of_its_oxygens_on_Si": 0.57, "share_of_its_oxygens_on_Hf": 0.29}}, "Si_O_Si_bridges": 39, "oxygens_on_one_Si": 18, "O_O_bonds": 0}, "structure_from_the_learned_potentials": {"cell_angstrom": [10.5, 10.5, 29.0], "elements": "O O O O O Si Si Si Si O Si Si O O O O O O O O Si Si O O Si Si O O O O Si O O Si Si O O Si O O Si Si Si Si O Si O O O O O O Si Si O O O Si O O O O O Si O O O O O Si O O Hf O Hf Hf Hf Hf O O O O O O O O O O O Hf O O O O O O O O O O O O O O Hf Hf Hf O O O O O Hf Hf Hf O O O O O Hf Hf Hf Hf Hf Hf O Hf O Hf Hf O O O O O Hf Hf O O Hf O O O O O Nb O O O O O O O O Nb Ti Ti Ti O O O O O Ti O Ti O Ti", "tags": "0110100111100100111001010110001111000011111110111000011100000000001110012211112111212112212221211212122112122121212112121221222211221111212221121111111111111111111111111", "positions_angstrom": [[1.5, 6.109, 8.549], [0.239, 1.466, 11.64], [9.381, 9.668, 11.835], [9.453, 1.032, 5.222], [10.371, 7.345, 12.728], [4.208, 8.184, 6.227], [9.647, 2.476, 6.017], [6.575, 6.497, 14.442], [10.496, 8.511, 11.604], [3.882, 9.804, 10.712], [7.49, 4.061, 9.51], [3.072, 6.487, 8.415], [7.533, 4.379, 7.918], [10.002, 4.727, 12.143], [8.498, 3.562, 5.603], [2.8, 2.696, 7.541], [2.172, 1.417, 9.802], [7.041, 5.026, 14.961], [7.23, 4.017, 12.471], [9.347, 2.106, 7.58], [7.524, 4.675, 6.332], [10.101, 4.367, 10.565], [7.769, 8.031, 7.66], [2.685, 2.428, 12.176], [6.704, 9.218, 7.69], [0.117, 6.847, 8.913], [8.897, 3.438, 10.042], [3.265, 4.152, 5.457], [8.193, 6.123, 5.947], [9.105, 8.671, 5.42], [1.536, 2.238, 11.038], [5.495, 2.116, 12.57], [9.208, 0.559, 9.698], [6.59, 1.884, 11.348], [9.963, 10.041, 5.733], [0.976, 9.902, 5.214], [5.645, 8.907, 6.505], [2.952, 1.328, 8.405], [6.183, 0.467, 10.702], [1.41, 9.24, 11.867], [6.631, 5.381, 11.836], [1.654, 3.732, 15.645], [9.34, 0.705, 11.296], [8.267, 8.482, 16.256], [9.827, 5.654, 9.633], [2.338, 2.895, 5.984], [8.089, 1.527, 11.9], [3.553, 6.662, 9.951], [7.131, 5.463, 10.299], [3.351, 7.867, 7.58], [0.69, 3.065, 5.852], [9.98, 10.101, 7.355], [4.397, 5.188, 6.095], [5.09, 10.277, 9.778], [5.84, 9.059, 9.049], [6.97, 6.621, 12.842], [5.934, 4.643, 5.892], [2.359, 10.478, 5.829], [3.961, 5.355, 7.663], [3.424, 9.337, 5.407], [2.252, 0.192, 7.461], [2.692, 1.472, 5.234], [4.458, 0.77, 8.669], [8.807, 7.499, 6.554], [10.143, 7.243, 7.417], [4.354, 6.725, 5.48], [0.079, 8.033, 10.026], [1.036, 3.643, 10.385], [6.458, 2.921, 10.068], [9.003, 0.622, 8.137], [7.481, 0.161, 7.707], [7.255, 7.759, 15.233], [3.928, 4.979, 23.357], [5.078, 3.228, 23.782], [8.175, 8.478, 19.721], [5.905, 1.553, 19.188], [5.974, 4.932, 18.644], [2.342, 8.439, 19.482], [10.328, 3.238, 23.786], [2.369, 6.91, 17.764], [4.982, 6.57, 14.666], [1.671, 3.219, 20.047], [2.636, 3.236, 23.733], [9.514, 7.126, 19.843], [5.398, 4.98, 21.968], [1.733, 10.279, 20.165], [9.366, 3.279, 20.032], [5.397, 8.481, 21.966], [10.324, 10.237, 23.781], [3.68, 6.42, 16.132], [7.882, 10.236, 23.732], [7.924, 8.485, 21.774], [5.399, 1.483, 21.963], [6.313, 3.335, 20.09], [2.633, 10.233, 23.729], [9.499, 9.862, 19.851], [4.71, 3.404, 14.61], [2.677, 1.488, 21.774], [2.644, 0.898, 17.118], [2.675, 8.487, 21.769], [7.909, 1.703, 18.48], [5.075, 10.232, 23.779], [5.073, 6.73, 23.781], [5.335, 6.65, 17.444], [4.046, 2.542, 16.637], [1.263, 10.238, 22.256], [2.039, 1.431, 19.141], [7.926, 4.984, 21.776], [10.324, 6.734, 23.782], [4.24, 8.859, 19.155], [7.881, 6.738, 23.732], [7.187, 2.001, 14.711], [6.517, 3.232, 22.256], [9.029, 1.227, 20.03], [1.266, 3.238, 22.258], [8.032, 4.64, 18.211], [4.536, 1.083, 15.393], [7.928, 1.487, 21.775], [6.765, 10.37, 20.13], [7.885, 3.235, 23.733], [2.086, 5.048, 19.257], [3.926, 8.481, 23.355], [9.176, 8.485, 23.36], [8.844, 5.296, 19.906], [6.512, 6.732, 22.257], [9.179, 4.984, 23.361], [2.632, 6.737, 23.725], [3.931, 1.482, 23.357], [1.643, 6.716, 20.219], [7.591, 1.261, 16.447], [6.514, 10.233, 22.256], [0.147, 8.487, 21.97], [5.988, 0.238, 17.478], [3.986, 1.928, 18.824], [8.434, 10.051, 15.965], [6.878, 6.427, 19.954], [9.18, 1.487, 23.361], [5.391, 8.748, 17.638], [0.149, 1.49, 21.97], [2.677, 4.982, 21.772], [1.262, 6.736, 22.253], [3.799, 7.807, 12.616], [2.366, 2.445, 14.954], [0.147, 4.986, 21.968], [0.638, 4.597, 14.78], [0.078, 5.025, 18.584], [9.81, 3.292, 17.986], [0.049, 1.556, 18.629], [7.513, 8.402, 17.746], [5.846, 3.056, 17.397], [3.985, 4.767, 18.813], [3.27, 0.144, 13.63], [3.933, 8.814, 16.24], [1.164, 9.084, 17.995], [2.098, 5.545, 12.409], [1.035, 8.079, 16.431], [3.833, 2.044, 13.563], [3.111, 9.415, 12.255], [3.068, 10.38, 15.643], [3.06, 4.487, 16.2], [1.957, 6.925, 15.197], [9.075, 2.683, 16.423], [9.68, 7.693, 16.31], [5.014, 5.187, 11.891], [0.545, 5.694, 13.243], [1.394, 9.548, 15.358], [6.491, 3.472, 14.075], [1.149, 3.297, 17.142], [3.61, 6.272, 11.706]]}, "structure_after_r2SCAN": {"cell_angstrom": [10.5, 10.5, 29.0], "elements": "O O O O O Si Si Si Si O Si Si O O O O O O O O Si Si O O Si Si O O O O Si O O Si Si O O Si O O Si Si Si Si O Si O O O O O O Si Si O O O Si O O O O O Si O O O O O Si O O Hf O Hf Hf Hf Hf O O O O O O O O O O O Hf O O O O O O O O O O O O O O Hf Hf Hf O O O O O Hf Hf Hf O O O O O Hf Hf Hf Hf Hf Hf O Hf O Hf Hf O O O O O Hf Hf O O Hf O O O O O Nb O O O O O O O O Nb Ti Ti Ti O O O O O Ti O Ti O Ti", "tags": "0110100111100100111001010110001111000011111110111000011100000000001110012211112111212112212221211212122112122121212112121221222211221111212221121111111111111111111111111", "positions_angstrom": [[1.5, 6.109, 8.549], [0.233, 1.49, 11.639], [9.378, 9.68, 11.825], [9.453, 1.032, 5.222], [10.34, 7.342, 12.684], [4.208, 8.184, 6.227], [9.647, 2.476, 6.017], [6.621, 6.552, 14.394], [10.491, 8.526, 11.582], [3.857, 9.759, 10.67], [7.473, 4.065, 9.5], [3.072, 6.487, 8.415], [7.533, 4.379, 7.918], [9.988, 4.702, 12.127], [8.498, 3.562, 5.603], [2.8, 2.696, 7.541], [2.163, 1.408, 9.799], [7.08, 5.083, 14.924], [7.247, 4.062, 12.432], [9.347, 2.106, 7.58], [7.524, 4.675, 6.332], [10.093, 4.37, 10.538], [7.769, 8.031, 7.66], [2.683, 2.463, 12.14], [6.704, 9.218, 7.69], [0.12, 6.856, 8.907], [8.881, 3.448, 10.032], [3.265, 4.152, 5.457], [8.193, 6.123, 5.947], [9.105, 8.671, 5.42], [1.526, 2.252, 11.014], [5.502, 2.163, 12.547], [9.209, 0.57, 9.697], [6.583, 1.886, 11.325], [9.963, 10.041, 5.733], [0.976, 9.902, 5.214], [5.645, 8.907, 6.505], [2.952, 1.328, 8.405], [6.146, 0.46, 10.723], [1.408, 9.237, 11.888], [6.634, 5.422, 11.809], [1.692, 3.786, 15.598], [9.339, 0.721, 11.293], [8.327, 8.529, 16.204], [9.82, 5.676, 9.638], [2.338, 2.895, 5.984], [8.078, 1.536, 11.885], [3.563, 6.673, 9.949], [7.101, 5.476, 10.262], [3.351, 7.867, 7.58], [0.69, 3.065, 5.852], [9.98, 10.101, 7.355], [4.397, 5.188, 6.095], [5.08, 10.266, 9.771], [5.854, 9.056, 9.056], [7.008, 6.67, 12.796], [5.934, 4.643, 5.892], [2.359, 10.478, 5.829], [3.961, 5.355, 7.663], [3.424, 9.337, 5.407], [2.252, 0.192, 7.461], [2.692, 1.472, 5.234], [4.458, 0.77, 8.669], [8.807, 7.499, 6.554], [10.143, 7.243, 7.417], [4.354, 6.725, 5.48], [0.099, 8.05, 10.013], [1.024, 3.647, 10.345], [6.445, 2.918, 10.046], [9.003, 0.622, 8.137], [7.481, 0.161, 7.707], [7.296, 7.812, 15.193], [3.995, 5.012, 23.3], [5.145, 3.261, 23.724], [8.273, 8.525, 19.675], [5.969, 1.588, 19.129], [6.029, 4.981, 18.574], [2.41, 8.479, 19.421], [10.395, 3.27, 23.728], [2.425, 6.955, 17.717], [5.032, 6.619, 14.629], [1.74, 3.261, 19.988], [2.703, 3.268, 23.675], [9.587, 7.15, 19.813], [5.466, 5.012, 21.911], [1.812, 10.321, 20.106], [9.445, 3.323, 19.986], [5.465, 8.514, 21.908], [10.392, 10.269, 23.723], [3.743, 6.462, 16.095], [7.95, 10.268, 23.674], [7.992, 8.518, 21.717], [5.466, 1.515, 21.906], [6.376, 3.376, 20.029], [2.7, 10.265, 23.671], [9.589, 9.909, 19.825], [4.728, 3.477, 14.567], [2.744, 1.52, 21.716], [2.703, 0.952, 17.063], [2.743, 8.519, 21.711], [7.991, 1.753, 18.42], [5.142, 10.264, 23.721], [5.14, 6.762, 23.723], [5.395, 6.706, 17.414], [4.093, 2.613, 16.598], [1.331, 10.27, 22.198], [2.102, 1.474, 19.079], [7.994, 5.016, 21.719], [10.391, 6.766, 23.724], [4.301, 8.918, 19.078], [7.948, 6.771, 23.674], [7.205, 2.045, 14.669], [6.584, 3.264, 22.199], [9.1, 1.272, 19.97], [1.334, 3.271, 22.2], [8.092, 4.659, 18.159], [4.567, 1.168, 15.337], [7.995, 1.52, 21.718], [6.84, 10.403, 20.069], [7.952, 3.268, 23.676], [2.141, 5.084, 19.177], [3.993, 8.513, 23.297], [9.243, 8.517, 23.302], [8.89, 5.328, 19.854], [6.58, 6.764, 22.199], [9.246, 5.016, 23.303], [2.699, 6.769, 23.667], [3.998, 1.514, 23.299], [1.727, 6.744, 20.16], [7.658, 1.313, 16.385], [6.582, 10.265, 22.198], [0.215, 8.519, 21.912], [6.063, 0.296, 17.412], [4.056, 1.95, 18.78], [8.491, 10.098, 15.909], [6.938, 6.452, 19.906], [9.247, 1.519, 23.303], [5.458, 8.808, 17.569], [0.216, 1.523, 21.912], [2.744, 5.014, 21.714], [1.329, 6.768, 22.196], [3.792, 7.824, 12.628], [2.386, 2.508, 14.884], [0.214, 5.018, 21.91], [0.658, 4.676, 14.782], [0.126, 5.059, 18.522], [9.858, 3.333, 17.925], [0.113, 1.599, 18.572], [7.598, 8.448, 17.7], [5.91, 3.087, 17.347], [4.037, 4.766, 18.709], [3.322, 0.192, 13.584], [4.011, 8.88, 16.176], [1.231, 9.134, 17.939], [2.074, 5.536, 12.364], [1.099, 8.13, 16.374], [3.848, 2.101, 13.526], [3.116, 9.43, 12.241], [3.123, 10.435, 15.585], [3.1, 4.545, 16.143], [2.042, 6.994, 15.157], [9.156, 2.738, 16.348], [9.74, 7.741, 16.232], [5.018, 5.235, 11.912], [0.519, 5.699, 13.195], [1.453, 9.609, 15.316], [6.51, 3.528, 14.04], [1.23, 3.339, 17.106], [3.592, 6.296, 11.701]]}, "run_times": ["melt and quench of 2 cells with the learned potential PET-MAD, 64 runs (169 atoms): 2,472 to 5,498 s each on 4 vCPUs (AMD EPYC, Intel Xeon).", "r²SCAN relaxation, 127 runs (169 atoms): 113 to 826 s each on 16 vCPUs (AMD EPYC, Intel Xeon).", "HSE06 single point, 4 runs (169 atoms): 507 to 950 s each on 16 vCPUs (AMD EPYC, Intel Xeon)."]}